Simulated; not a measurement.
{"formula": "MnNi7As2", "space_group": "I4/mmm", "property": "Bader charges", "method": {"name": "r²SCAN, with Bader's analysis of the density", "program": "our DFT code", "known_error": "In our tests on over 100 crystals, our DFT code's and VASP's mean charges of an element differed by 0.01 e in the median, and by about 0.3 e at most, in perchlorates, where our DFT code's match a calculation with all the electrons."}, "notes": ["Sites are numbered by element in the order of the structure's list, and are given only where an element's atoms differ by 0.05 e or more.", "A Bader charge is not an oxidation state: in a salt it's usually smaller, and in an alloy it also counts how the atoms share the space.", "Our own script averages the atoms' charges, and gives any maximum of the density on a bond between two like atoms of a non-metal or metalloid to those atoms.", "Electrons between the atoms, as in an electride, count as an atom's unless the density has a maximum there.", "The remaining notes are on the crystal's structure and ground state.", "r²SCAN can give a metal moments that are too large, or that the real one lacks, and can choose the wrong order."], "structure": {"cell": {"a": 3.624, "c": 18.891}, "sites": [["Mn", "2a", 0, 0, 0], ["Ni", "2b", 0, 0, 0.5], ["Ni", "4d", 0, 0.5, 0.25], ["Ni", "8g", 0, 0.5, 0.0932], ["As", "4e", 0, 0, 0.3293]], "relaxed_in": "r²SCAN", "starting_structure": "a calculated one from the Alexandria database"}, "values": {"mean_charges_e": {"Mn": 0.71, "Ni": -0.03, "As": -0.23}, "charges_of_unlike_sites_e": {"Ni1": -0.19, "Ni2": 0.14, "Ni3": -0.08}, "mean_basin_volumes_Å3": {"Mn": 10.4, "Ni": 11.9, "As": 15.3}}, "ground_state": {"method": "r²SCAN", "program": "our DFT code", "energy_above_hull_meV_per_atom": 49, "magnetic_order": "antiferromagnetic"}, "run_times": {"this_property": ["Our DFT code, r²SCAN single point with Bader charges (20 atoms, 392 k-points, spin-polarised): 1.9 min on 16 vCPUs (AMD EPYC)."]}}